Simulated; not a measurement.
{"material": "amorphous Al₂Si₂O₇ on InGaAs₂", "family": "amorphous insulators on silicon, germanium and other cubic channels", "design": {"channel": "InGaAs2", "host": "Si", "guest": "Al", "share": 0.5, "nitrogen": 0}, "what": "one cell of amorphous Al₂Si₂O₇", "formula": "Al22O77Si22", "method": "Quenched from the melt with the learned potential PET-MAD, which also gave the vibrations, and relaxed with its cell in r²SCAN (our DFT code). The gap with vibrations is from one snapshot, so its difference from the gap at rest is noisy. A gap is at Γ. It passes over one filled level for every 20 anions, and up to as many empty ones that are spread over fewer than ten atoms. The optical permittivity is from r²SCAN in VASP.", "check_against_measurements": {"summary": "This method failed its check, against internal photoemission from one group on 12 channels and photoemission from seven groups on silicon. Between channels, a change in the insulator's conduction edge over the channel's valence edge was 0.68 eV off (root mean square), where 0.5 was allowed and predicting no change gives 0.70. A change of insulator was 0.69 eV off for electrons, against 0.64, and 0.87 for holes, against 0.92. Without silica, both were about twice as far off as predicting no change. Against internal photoemission, the conduction edges of insulators other than silica lay 0.5 eV too low on silicon, on average, and 0.5 eV too high on germanium. Barriers for holes were 0.7 eV too high on average, and Al₂O₃'s and HfO₂'s on silicon 0.9 to 2.3 eV too high. Nine of the alloy channels weren't compared, SiGe among them. The channel's gap, which the barrier for electrons subtracts, is unchecked, as are the density, the permittivity and the bonds.", "properties": {}}, "caveats": ["By our own rule, a cell is partly crystallised if its cations' strongest Bragg peak is over half a perfect crystal's. Glassy ones have 0.15 to 0.4 of it, and some lie between.", "The hybrid's gaps of these glasses can miss those of real films by about 2 eV either way. Silica's is 9.9 eV against a measured 8.9 (Afanas'ev and Stesmans, 2000)."], "quench_ps": 13.8, "partly_crystallised": false, "density_g_cm3": 2.3, "optical_permittivity_zz": 2.213, "gap_ev": {"r2scan": 5.0, "hse06": 6.114, "dielectric_dependent_pbe0": 8.943, "dielectric_dependent_pbe0_with_vibrations": 8.568}, "cations": {"Al": {"anions_around": 4.136, "median_bond_angstrom": 1.784}, "Si": {"anions_around": 4.0, "median_bond_angstrom": 1.619}}, "largest_force_left_ev_angstrom": 0.023, "structure_from_learned_potential": {"lattice_angstrom": [[12.064, 0.0, 0.0], [0.0, 12.064, 0.0], [0.0, 0.0, 12.064]], "sites_fractional": [["Al", 0.1233, 0.6887, 0.6663], ["Si", 0.7502, 0.2044, 0.6733], ["O", 0.7933, 0.378, 0.935], ["Al", 0.1111, 0.9117, 0.5949], ["O", 0.7039, 0.1139, 0.3345], ["O", 0.1656, 0.9319, 0.9525], ["O", 0.8296, 0.9307, 0.699], ["Si", 0.1667, 0.3867, 0.3566], ["Si", 0.1885, 0.8094, 0.0064], ["O", 0.9232, 0.9476, 0.2801], ["Si", 0.5663, 0.0255, 0.6111], ["O", 0.5492, 0.6743, 0.1881], ["Al", 0.8977, 0.8831, 0.4037], ["O", 0.6078, 0.91, 0.6668], ["O", 0.4046, 0.5551, 0.0742], ["O", 0.3097, 0.1257, 0.2104], ["Al", 0.04, 0.4772, 0.5778], ["O", 0.2025, 0.2159, 0.0178], ["O", 0.7113, 0.6197, 0.4866], ["Si", 0.9269, 0.0345, 0.1806], ["O", 0.8058, 0.0607, 0.1285], ["O", 0.1037, 0.8307, 0.7177], ["O", 0.2438, 0.9152, 0.3047], ["O", 0.0449, 0.1165, 0.906], ["O", 0.5709, 0.4454, 0.1729], ["Si", 0.5511, 0.5741, 0.8283], ["O", 0.1742, 0.7778, 0.5399], ["O", 0.216, 0.556, 0.8959], ["Al", 0.3576, 0.2097, 0.3315], ["O", 0.9862, 0.1489, 0.2133], ["O", 0.2176, 0.5109, 0.3524], ["Al", 0.074, 0.5928, 0.9089], ["Al", 0.9208, 0.0275, 0.7479], ["O", 0.3706, 0.0649, 0.3885], ["O", 0.1733, 0.8115, 0.1367], ["Al", 0.6744, 0.6431, 0.6182], ["O", 0.5921, 0.6785, 0.9049], ["O", 0.114, 0.3122, 0.8393], ["Si", 0.6263, 0.7998, 0.9556], ["Si", 0.1166, 0.1291, 0.5973], ["O", 0.4242, 0.5269, 0.2929], ["O", 0.8799, 0.3787, 0.1611], ["O", 0.4393, 0.062, 0.6224], ["Al", 0.3518, 0.9971, 0.5292], ["O", 0.8409, 0.5425, 0.3328], ["Al", 0.8258, 0.4116, 0.2902], ["O", 0.1863, 0.2257, 0.6576], ["Si", 0.1915, 0.3382, 0.7321], ["O", 0.6929, 0.8677, 0.8614], ["O", 0.1425, 0.4546, 0.6801], ["O", 0.6964, 0.7994, 0.0678], ["O", 0.9252, 0.3971, 0.599], ["O", 0.7839, 0.2292, 0.5428], ["Si", 0.2002, 0.7906, 0.2648], ["O", 0.2658, 0.6497, 0.6823], ["Al", 0.6793, 0.0707, 0.1859], ["O", 0.6459, 0.1207, 0.6599], ["O", 0.966, 0.9303, 0.8653], ["O", 0.0471, 0.6205, 0.5568], ["Al", 0.2906, 0.5283, 0.7651], ["Al", 0.3378, 0.6136, 0.9648], ["Al", 0.7554, 0.2332, 0.4031], ["Si", 0.4874, 0.5575, 0.1782], ["O", 0.5742, 0.5846, 0.6974], ["Si", 0.5825, 0.3317, 0.2413], ["Al", 0.3149, 0.7322, 0.5599], ["O", 0.5117, 0.8683, 0.9895], ["O", 0.9992, 0.9795, 0.0797], ["O", 0.6895, 0.3459, 0.3261], ["O", 0.9814, 0.5217, 0.9832], ["O", 0.7722, 0.9312, 0.4509], ["O", 0.0758, 0.3936, 0.458], ["O", 0.4276, 0.9452, 0.1867], ["O", 0.6347, 0.2347, 0.1533], ["O", 0.8984, 0.7322, 0.4256], ["O", 0.0279, 0.6524, 0.7804], ["O", 0.008, 0.8833, 0.4982], ["O", 0.8533, 0.153, 0.7399], ["O", 0.7362, 0.7367, 0.3018], ["O", 0.0306, 0.1765, 0.5107], ["Si", 0.7194, 0.864, 0.7283], ["O", 0.6016, 0.4579, 0.8716], ["Si", 0.7937, 0.654, 0.3866], ["Si", 0.046, 0.9934, 0.9587], ["Si", 0.684, 0.3509, 0.8676], ["O", 0.5724, 0.0661, 0.0708], ["O", 0.3589, 0.6263, 0.4764], ["Si", 0.3365, 0.0024, 0.2692], ["Si", 0.3249, 0.5917, 0.3538], ["O", 0.2602, 0.2944, 0.3854], ["O", 0.621, 0.2445, 0.9293], ["O", 0.1036, 0.3551, 0.2445], ["O", 0.3134, 0.3837, 0.7593], ["O", 0.4151, 0.5757, 0.8418], ["O", 0.3762, 0.8585, 0.5441], ["O", 0.0941, 0.7475, 0.3269], ["O", 0.4383, 0.2466, 0.0565], ["O", 0.2049, 0.0284, 0.5537], ["Al", 0.9994, 0.2849, 0.1791], ["Al", 0.3221, 0.1617, 0.0629], ["O", 0.7434, 0.7382, 0.6931], ["O", 0.5765, 0.0094, 0.4743], ["Si", 0.6733, 0.9861, 0.3871], ["O", 0.8828, 0.2995, 0.369], ["Al", 0.0459, 0.7356, 0.4603], ["O", 0.0486, 0.0371, 0.6738], ["Al", 0.0213, 0.7955, 0.8291], ["Al", 0.6489, 0.7772, 0.2011], ["Si", 0.0951, 0.2366, 0.946], ["Al", 0.9048, 0.4092, 0.0156], ["O", 0.4832, 0.2726, 0.3046], ["O", 0.7053, 0.3128, 0.7404], ["O", 0.3682, 0.0396, 0.0012], ["O", 0.0805, 0.7407, 0.955], ["O", 0.641, 0.9375, 0.261], ["Al", 0.9556, 0.2993, 0.4986], ["O", 0.3004, 0.7033, 0.2801], ["O", 0.0043, 0.2947, 0.0267], ["Si", 0.465, 0.9713, 0.057], ["Si", 0.5614, 0.2058, 0.0393], ["O", 0.3013, 0.7524, 0.9718]]}, "structure_after_r2scan": {"lattice_angstrom": [[12.344, 0.062, 0.07], [0.062, 11.744, 0.14], [0.07, 0.14, 12.172]], "sites_fractional": [["Al", 0.1222, 0.6828, 0.6645], ["Si", 0.737, 0.2021, 0.6762], ["O", 0.7958, 0.3785, 0.9337], ["Al", 0.1084, 0.9115, 0.5878], ["O", 0.7003, 0.1163, 0.3367], ["O", 0.1602, 0.9408, 0.9502], ["O", 0.827, 0.9274, 0.6986], ["Si", 0.1667, 0.3876, 0.344], ["Si", 0.1868, 0.8164, 0.0061], ["O", 0.9166, 0.9381, 0.2697], ["Si", 0.5671, 0.0161, 0.6194], ["O", 0.5495, 0.6821, 0.189], ["Al", 0.898, 0.8851, 0.3998], ["O", 0.6118, 0.8942, 0.6699], ["O", 0.407, 0.562, 0.0779], ["O", 0.3172, 0.13, 0.2125], ["Al", 0.0331, 0.4764, 0.5699], ["O", 0.2016, 0.2106, 0.0199], ["O", 0.7301, 0.6156, 0.5041], ["Si", 0.9186, 0.0317, 0.1727], ["O", 0.7986, 0.0652, 0.1297], ["O", 0.1011, 0.8299, 0.7114], ["O", 0.2399, 0.9211, 0.3021], ["O", 0.0457, 0.1249, 0.8989], ["O", 0.5708, 0.4499, 0.1711], ["Si", 0.5559, 0.5772, 0.8369], ["O", 0.1714, 0.7764, 0.5366], ["O", 0.2252, 0.559, 0.9002], ["Al", 0.3604, 0.2131, 0.3323], ["O", 0.9819, 0.1432, 0.208], ["O", 0.2182, 0.511, 0.3203], ["Al", 0.083, 0.59, 0.912], ["Al", 0.917, 0.0273, 0.7374], ["O", 0.3723, 0.0638, 0.3914], ["O", 0.1686, 0.8192, 0.1351], ["Al", 0.6881, 0.6373, 0.6329], ["O", 0.5977, 0.6778, 0.9148], ["O", 0.1254, 0.3239, 0.844], ["Si", 0.6311, 0.801, 0.9651], ["Si", 0.1203, 0.1313, 0.5942], ["O", 0.4276, 0.5305, 0.294], ["O", 0.8812, 0.3781, 0.1583], ["O", 0.4406, 0.0481, 0.6277], ["Al", 0.3537, 0.9933, 0.5322], ["O", 0.8411, 0.5386, 0.335], ["Al", 0.8245, 0.4086, 0.2855], ["O", 0.1835, 0.2255, 0.6618], ["Si", 0.1895, 0.3451, 0.7276], ["O", 0.694, 0.871, 0.8679], ["O", 0.1288, 0.4522, 0.6702], ["O", 0.7, 0.8012, 0.0757], ["O", 0.9247, 0.388, 0.5812], ["O", 0.7493, 0.2298, 0.5456], ["Si", 0.2003, 0.7946, 0.2609], ["O", 0.265, 0.649, 0.6812], ["Al", 0.6758, 0.0729, 0.1911], ["O", 0.6379, 0.1107, 0.68], ["O", 0.9683, 0.9325, 0.8566], ["O", 0.0396, 0.624, 0.5583], ["Al", 0.304, 0.5369, 0.773], ["Al", 0.3413, 0.621, 0.9691], ["Al", 0.7482, 0.2358, 0.4079], ["Si", 0.4889, 0.5641, 0.1792], ["O", 0.5803, 0.5868, 0.7066], ["Si", 0.5819, 0.3349, 0.2434], ["Al", 0.308, 0.7262, 0.5529], ["O", 0.5155, 0.8647, 0.9986], ["O", 0.9842, 0.9799, 0.0669], ["O", 0.6891, 0.3488, 0.3218], ["O", 0.9852, 0.5226, 0.983], ["O", 0.7768, 0.9341, 0.4515], ["O", 0.0767, 0.4049, 0.4436], ["O", 0.4295, 0.94, 0.1962], ["O", 0.6271, 0.2342, 0.1568], ["O", 0.9022, 0.7314, 0.4178], ["O", 0.0364, 0.6479, 0.784], ["O", 0.0084, 0.887, 0.4901], ["O", 0.847, 0.1539, 0.7312], ["O", 0.7257, 0.7309, 0.3157], ["O", 0.0472, 0.1799, 0.4975], ["Si", 0.7225, 0.8581, 0.737], ["O", 0.6015, 0.4561, 0.8823], ["Si", 0.7972, 0.651, 0.3934], ["Si", 0.04, 0.998, 0.9509], ["Si", 0.686, 0.3492, 0.8733], ["O", 0.5685, 0.0634, 0.0786], ["O", 0.3358, 0.6144, 0.4697], ["Si", 0.3391, 0.0024, 0.2735], ["Si", 0.3207, 0.5914, 0.3428], ["O", 0.259, 0.296, 0.3812], ["O", 0.627, 0.2402, 0.9375], ["O", 0.1014, 0.3463, 0.24], ["O", 0.3093, 0.3927, 0.7468], ["O", 0.4214, 0.5829, 0.848], ["O", 0.3752, 0.8502, 0.5335], ["O", 0.1011, 0.7433, 0.3266], ["O", 0.4371, 0.2483, 0.0512], ["O", 0.2084, 0.0269, 0.5575], ["Al", 0.9993, 0.2819, 0.1732], ["Al", 0.323, 0.1621, 0.0639], ["O", 0.7538, 0.7272, 0.7136], ["O", 0.5823, 0.0077, 0.4835], ["Si", 0.6744, 0.9861, 0.3928], ["O", 0.8769, 0.2924, 0.3689], ["Al", 0.0463, 0.7369, 0.4565], ["O", 0.0427, 0.0396, 0.6631], ["Al", 0.0265, 0.7946, 0.8271], ["Al", 0.651, 0.7801, 0.2093], ["Si", 0.1001, 0.2401, 0.9456], ["Al", 0.9051, 0.4097, 0.0124], ["O", 0.4841, 0.2767, 0.3092], ["O", 0.6995, 0.3132, 0.7464], ["O", 0.3679, 0.0336, 0.0108], ["O", 0.0863, 0.7422, 0.9535], ["O", 0.6406, 0.9368, 0.2688], ["Al", 0.9692, 0.3014, 0.4782], ["O", 0.3037, 0.7095, 0.2707], ["O", 0.0074, 0.2959, 0.0244], ["Si", 0.4654, 0.9667, 0.0664], ["Si", 0.5584, 0.2052, 0.043], ["O", 0.3005, 0.7618, 0.9746]]}, "run_times": ["r²SCAN and HSE06 on the channel's crystal in our DFT code (8 atoms): 279 s on 16 vCPUs (AMD EPYC).", "melt, quench and vibrations of the glass with PET-MAD, 6 runs (121 atoms): 1,973 to 2,787 s each on 4 vCPUs (AMD EPYC).", "r²SCAN relaxation of the glass in our DFT code, 6 runs (121 atoms): 88 to 274 s each on 16 vCPUs (AMD EPYC).", "levels of the glass in our DFT code, once with HSE06 and twice with dielectric-dependent PBE0, 6 runs (121 atoms): 221 to 248 s each on 16 vCPUs (AMD EPYC).", "melt and quench of the insulator on the channel with PET-MAD, 10 runs (265 atoms): 901 to 1,931 s each on 16 vCPUs (AMD EPYC, Intel Xeon).", "r²SCAN relaxation of the stack in our DFT code, 10 runs (265 atoms): 220 to 509 s each on 16 vCPUs (AMD EPYC, Intel Xeon)."]}